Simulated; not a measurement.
{"formula": "Li3FeF6", "space_group": "Pna2_1", "property": "piezoelectric response", "method": {"name": "r²SCAN+U (U = 2.5 eV on Fe), from the Berry phases and stresses of strained cells, the Born charges and the vibrations at Γ, at 0 K, with those charges from Berry phases, and with the electronic permittivity in HSE06, in its magnetic order", "program": "dft", "known_error": "In our tests of r²SCAN on three crystals like wurtzite, d₃₃ was 2 to 20% from the measured one, and a soft crystal's coefficients, or those whose electrons' and atoms' parts largely cancel, can be much further off; none of those tests was on a magnet."}, "notes": ["Perturbation theory here doesn't take r²SCAN with spin, so the electronic permittivity, on which k² and g rest in part, is HSE06's. In our tests HSE06's electronic permittivity was 5% below the measured one in MnO, and 7 to 25% below PBEsol+U's in four oxides.", "The coefficients are the independent ones of one domain, in Voigt's notation, with x along a and y in the plane of a and b. e is for a held strain, and d for a free crystal. Both change sign in the inverted crystal.", "The remaining notes are on the crystal's structure and ground state.", "In our tests on five chlorides and bromides, the gap in r²SCAN with a U was up to 1.5 eV too narrow. We have tested no fluoride, whose gap may be several eV too narrow.", "r²SCAN+U can choose the wrong magnetic order, or give one to a crystal that really has none."], "caution": "Some of these results are doubtful; see the notes after them.", "structure": {"cell": {"a": 9.52, "b": 8.434, "c": 5.003}, "sites": [["Li", "4a", 0.1026, 0.0524, 0], ["Li", "4a", 0.1247, 0.6373, 0.4916], ["Li", "4a", 0.1489, 0.4481, 0.9979], ["Fe", "4a", 0.1287, 0.2587, 0.4985], ["F", "4a", 0.0095, 0.4187, 0.675], ["F", "4a", 0.0205, 0.0918, 0.656], ["F", "4a", 0.0228, 0.2556, 0.1679], ["F", "4a", 0.2305, 0.4409, 0.3512], ["F", "4a", 0.2412, 0.2659, 0.819], ["F", "4a", 0.2489, 0.6092, 0.8155]], "relaxed_in": "r²SCAN+U (U = 2.5 eV on Fe)", "starting_structure": "a calculated one from the Materials Cloud three-dimensional crystals database, as copied in the data set Massive Atomic Diversity"}, "values": {"largest_longitudinal_e_C_per_m2": 0.19, "largest_longitudinal_d_pC_per_N": 2.1, "largest_shear_d_pC_per_N": 4.6, "size_of_hydrostatic_d_pC_per_N": 1.3, "largest_longitudinal_g_mV_m_per_N": 25.9, "largest_thickness_coupling_k2_percent": 0.4, "largest_shear_thickness_coupling_k2_percent": 1.0, "largest_clamped_film_e31f_C_per_m2": 0.18, "largest_harvesting_figure_GPa": 0.38, "e_C_per_m2": {"e15": 0.02, "e24": -0.18, "e31": -0.08, "e32": -0.12, "e33": -0.03}, "d_pC_per_N": {"d15": 0.8, "d24": -4.6, "d31": -0.5, "d32": -0.9, "d33": 0.2}, "elastic_constants_GPa": {"C11": 85.4, "C12": 40.8, "C13": 33.9, "C22": 110, "C23": 44.4, "C33": 128, "C44": 38.4, "C55": 27.9, "C66": 31.2}}, "ground_state": {"method": "r²SCAN+U", "program": "dft", "energy_above_hull_meV_per_atom": 0, "magnetic_order": "ferromagnetic", "kind_of_order_is_decided_in_this_method": false}, "notes_on_the_results": {"notes": ["The longitudinal e is largest in size along (x, y, z) = (0.00, 0.80, 0.60), at −0.19 C/m². Of that, 0.00 comes from the electrons with the atoms held, and −0.19 from the atoms' shifts.", "A plate's most nearly longitudinal thickness vibration has a coupling k² of up to 0.4%, with the plate's normal along (x, y, z) = (0.00, 0.82, 0.57). Along it, the static permittivity with the cell held is 9.0, and the stiffness against stretching is 117 GPa. A shear thickness vibration's k² is up to 1.0%, with the normal along b. Its motion is along (x, y, z) = (0.00, 0.00, 1.00), with an e of 0.18 C/m² in size and a stiffness at zero field of 38.4 GPa. The static permittivity along that normal is 9.1.", "In a film that its substrate holds in the plane, the transverse coefficient e₃₁,f, which is the charge on its faces for a stretch in the plane, is up to 0.18 C/m² in size, with the film's normal along (x, y, z) = (0.00, 0.86, 0.51). With that normal, e₃₁,f is +0.18 C/m² for a stretch along (x, y, z) = (0.00, −0.51, 0.86), against +0.02 for one across that. Of the +0.18, 0.00 comes from the electrons with the atoms held, and +0.18 from the atoms' shifts, to which the vibration at 411 cm⁻¹ (49% Li and 49% F, by kinetic energy) gives +0.10. The harvesting figure e₃₁,f²/ε is up to 0.38 GPa, with the normal along (x, y, z) = (0.00, 0.86, 0.51), where the film's relative permittivity is 9.1.", "In size, the largest longitudinal d is 2.1 pC/N, along (x, y, z) = (0.00, 0.82, 0.57). The largest voltage coefficient g of a plate with electrodes on its faces, which is d over the free crystal's permittivity, both along its normal, is 25.9 mV m/N, along (x, y, z) = (0.00, 0.82, 0.57). The largest shear coefficient of any cut is 4.6 pC/N in size, with the field along b, and the shear in a plane that contains the field. The hydrostatic coefficient, which is the polarisation that an equal pressure on all sides gives, is 1.3 pC/N in size. For a field along the polar axis, in whichever sense gives the larger result, the least of the three principal strain coefficients is −0.2 pC/N. That is no further from zero than its error of 0.8 pC/N, so its sign isn't settled.", "For comparison, the crystal was relaxed again and calculated wholly in PBEsol, with a U of 3.5 eV on Fe. Its volume there is 1.4% larger. Its gap on the k-mesh is then 3.14 eV. That gives a largest longitudinal e of 0.21 C/m² and d of 2.5 pC/N. That relaxation, and any run in PBEsol with phonons or Berry phases, count in this record's times, but not in its values.", "The remaining notes are on the crystal's structure and ground state.", "The magnetic order is undecided, since the lowest states are too close to rank with confidence.", "The gap depends on the order: in r²SCAN+U and on the same k-points, another state, with opposed spins and no net moment, has a gap that is 0.05 eV wider."]}, "run_times": {"this_property": ["r²SCAN+U finite-difference Γ-point phonons with their ground state (40 atoms, 24 k-points, spin-polarised): 20 min on 16 vCPUs (Intel Xeon).", "r²SCAN+U single point with Berry-phase polarisation, 68 runs (40 atoms, 45 k-points, spin-polarised): 10 to 74 s each on 16 vCPUs, summing to 46 min.", "HSE06 single point (40 atoms, 12 k-points, spin-polarised): 1.8 min on 16 vCPUs (Intel Xeon).", "HSE06 DFPT permittivity and Born charges with their ground state (40 atoms, 12 k-points, further k-points of its own for the field's response, spin-polarised): 9.1 min on 32 vCPUs (Intel Xeon).", "PBEsol+U single point (40 atoms, 24 k-points, spin-polarised): 26 s on 4 vCPUs (Intel Xeon).", "PBEsol+U single point (40 atoms, 108 k-points, spin-polarised): 28 s on 16 vCPUs (AMD EPYC).", "PBEsol+U relaxation (40 atoms, 24 k-points, spin-polarised, 5 steps): 19 s on 16 vCPUs (AMD EPYC).", "PBEsol+U single point with band energies, 3 runs (40 atoms, 108 k-points, spin-polarised): from 24 s (bands at 19 k-points) to 38 s (bands at 55 k-points) on 16 vCPUs (AMD EPYC), summing to 99 s.", "PBEsol+U DFPT Γ-point phonons, permittivity and Born charges with their ground state (40 atoms, 24 k-points, further k-points of its own for the field's response, spin-polarised): 4.6 min on 16 vCPUs (Intel Xeon).", "PBEsol+U single point with Berry-phase polarisation, 7 runs (40 atoms, 45 k-points, spin-polarised): 26 to 40 s each on 16 vCPUs (Intel Xeon), summing to 3.8 min.", "Together these used 26 vCPU-hours."]}}